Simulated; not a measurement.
{"formula": "Ti2NbP", "space_group": "Pnma", "property": "relaxed structure and formation energy", "method": {"name": "r²SCAN", "program": "dft", "known_error": "On compounds other than oxides and halides in our tests, it missed measured formation enthalpies by 0.06 eV per atom and volumes by 1.6% on average. Its competing phases and elements may have used any of our builds. Put on one zero, their energies agreed within 0.13 meV per atom in nine of ten, but about one magnetic run in fifty ended in another state."}, "notes": ["A learned potential took the relaxation's first steps, and DFT finished it. No distortion of lower symmetry was looked for, except any that an order of spins or orbitals brings, so the crystal may be unstable against one.", "The hull is built from a list of measured and predicted phases of these elements, in the same method. Most of those were relaxed by a learned potential and then loosely by DFT, which in a few left the potential's cell as it was.", "In our tests the cohesive energies of 22 transition metals missed by 0.4 eV per atom on average, and a compound carries its elements' errors in proportion.", "The states at the Fermi level are averaged over about 0.1 eV.", "The formation energy is relative to ω-Ti (lower in r²SCAN than its usual form), bcc Nb and black P (measured enthalpies usually start from red P or else from white P, which lies higher)."], "values": {"formation_energy_eV_per_atom": -0.871, "energy_above_hull_meV_per_atom": 16, "cohesive_energy_eV_per_atom": 5.67, "band_gap_eV": 0.0, "states_at_fermi_level_per_eV_per_atom": 0.58, "unenhanced_sommerfeld_coefficient_mJ_per_K2_per_mol_of_atoms": 1.37, "density_g_per_cm3": 5.83, "volume_Å3_per_atom": 15.63, "magnetic_order": "none", "dimensions_of_bonding": 3, "is_polar": false, "nearest_neighbours_Å": {"Ti–P": 2.48, "Nb–P": 2.59}, "neighbours": {"Ti": "3 P (1 at 2.48, 1 at 2.49 and 1 at 2.59 Å), 6 Ti at 2.74 to 3.41 Å and 5 Nb at 2.90 to 3.27 Å", "Nb": "3 P (1 at 2.59, 1 at 2.60 and 1 at 2.76 Å), 10 Ti at 2.90 to 3.27 Å and 2 Nb at 3.48 Å", "P": "6 Ti (2 at 2.48, 2 at 2.49 and 2 at 2.59 Å) and 3 Nb (1 at 2.59, 1 at 2.60 and 1 at 2.76 Å) [PTi₆Nb₃ tricapped trigonal prism]"}, "lowest_mixture_of_other_formulas": [{"formula": "Ti9Nb3P4", "space_group": "P1", "share_of_atoms": 0.8, "formation_energy_eV_per_atom": -0.896, "structure_is_from": "our own calculations"}, {"formula": "TiNbP", "space_group": "Pnma", "share_of_atoms": 0.15, "formation_energy_eV_per_atom": -1.097, "structure_is_by_analogy": true}, {"formula": "Nb", "share_of_atoms": 0.05}], "energy_above_that_mixture_meV_per_atom": 11}, "structure": {"cell": {"a": 6.372, "b": 7.698, "c": 5.099}, "sites": [["Ti", "8d", 0.1908, 0.0428, 0.1309], ["Nb", "4c", 0.0228, 0.25, 0.6119], ["P", "4c", 0.3947, 0.25, 0.4048]], "relaxed_in": "r²SCAN", "before_relaxation": {"source": "a calculated one from the Alexandria database", "space_group": "Pnma", "cell": {"a": 6.364, "b": 7.752, "c": 5.102}, "sites": [["Ti", "8d", 0.1914, 0.042, 0.1313], ["Nb", "4c", 0.0226, 0.25, 0.6118], ["P", "4c", 0.3952, 0.25, 0.4044]]}}, "notes_on_the_results": {"notes": ["Through its 3 P, Ti shares edges with 2 Ti and 1 Nb, and corners with 11 Ti (Ti–P–Ti 65 to 140°) and 7 Nb. Through its 3 P, Nb shares edges with 2 Ti, and corners with 14 Ti and 6 Nb (Nb–P–Nb 84 to 144°).", "The crystal lies 16 meV per atom above another structure of this formula, one built by analogy with a form of HfTi₂P, in space group Cmcm. That structure has a formation energy of −0.887 eV per atom and 15.6 Å³ per atom, and is listed with 8 atoms in its primitive cell. On its own mesh of k-points, that structure's gap is zero in r²SCAN.", "No lower state came from starting with parallel or opposed spins."]}, "run_times": {"relaxation_and_ground_state": ["The learned potential PET-MAD, first guess at the structure, which DFT may not use (16 atoms): 11 s on 4 vCPUs (AMD EPYC).", "r²SCAN single point, 2 runs (16 atoms): 11 s (120 k-points, light settings) and 16 s (54 k-points, spin-polarised) on 4 vCPUs (AMD EPYC).", "r²SCAN single point, 10 runs (16 atoms): from 8 s to 15 s (both of those: 120 k-points, spin-polarised, light settings) on 16 vCPUs (AMD EPYC), summing to 1.8 min.", "r²SCAN relaxation (16 atoms, 144 k-points, 7 steps): 13 s on 16 vCPUs (AMD EPYC).", "r²SCAN single point with band energies (16 atoms, 180 k-points, bands at 176 k-points): 13 s on 16 vCPUs (AMD EPYC).", "Together these used 39 vCPU-minutes."]}}